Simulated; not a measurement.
{"formula": "VMn3Ir4", "space_group": "Pmmm", "property": "altermagnetism and spin splitting", "method": {"name": "r²SCAN", "program": "dft", "known_error": "Its classing of a given order agreed with a second analysis for all 137 antiferromagnets in our tests, so it is as sure as the calculated order and structure."}, "notes": ["The values leave out spin–orbit coupling.", "The remaining notes are on the crystal's structure and ground state.", "r²SCAN can give a metal moments that are too large, or that the real one lacks, and can choose the wrong order.", "r²SCAN's large moments on Mn made several metals' volumes over 5% too large in our tests."], "values": {"is_altermagnet": false, "largest_spin_moment_within_a_sphere_μB": 3.6}, "structure": {"cell": {"a": 3.548, "b": 3.925, "c": 7.852}, "sites": [["V", "1a", 0, 0, 0], ["Mn", "1c", 0, 0, 0.5], ["Mn", "2r", 0, 0.5, 0.2549], ["Ir", "1f", 0.5, 0.5, 0], ["Ir", "1h", 0.5, 0.5, 0.5], ["Ir", "2s", 0.5, 0, 0.2452]], "relaxed_in": "r²SCAN", "starting_structure": "a calculated one from the Alexandria database"}, "ground_state": {"method": "r²SCAN", "program": "dft", "energy_above_hull_meV_per_atom": 12, "magnetic_order": "antiferromagnetic"}, "notes_on_the_results": {"notes": ["In the calculated order, spins are opposed in all of the Mn1–Mn2 pairs at 2.75 Å and in none of the Mn1–Mn1 pairs at 3.55 Å. An element's sites are numbered as they come in the structure. The real crystal's pattern can be another.", "It isn't an altermagnet, since a translation takes one spin's atoms to the other's, which makes the two spins' bands the same at every k-point. None of the orders that were searched is one."]}}